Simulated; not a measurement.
{"formula": "RuTe2", "space_group": "Pa-3", "property": "relaxed structure and formation energy", "method": {"name": "r²SCAN", "program": "our DFT code", "known_error": "On compounds other than oxides and halides in our tests, it missed measured formation enthalpies by 0.06 eV per atom and volumes by 1.6% on average. Its competing phases and elements may have used any of our builds. Put on one zero, their energies agreed within 0.13 meV per atom in nine of ten, but about one magnetic run in fifty ended in another state."}, "notes": ["A learned potential took the relaxation's first steps, and DFT finished it. No distortion of lower symmetry was looked for, except any that an order of spins or orbitals brings, so the crystal may be unstable against one.", "The values with spin–orbit coupling rest on a further run, with no atom moved. All the others leave it out. In our tests on six compounds, our DFT code and VASP differed by 0.01 eV per atom on average in the coupling's effect on the formation energy.", "The hull is built from a list of measured and predicted phases of these elements, in the same method. Most of those were relaxed by a learned potential and then loosely by DFT, which in a few left the potential's cell as it was.", "In our tests the cohesive energies of 22 transition metals missed by 0.4 eV per atom on average, and a compound carries its elements' errors in proportion.", "The formation energy is relative to hcp Ru and trigonal Te.", "A real form can lie above another if it is made at high pressure or temperature. DFT can also misrank two forms, as r²SCAN puts rutile above anatase, and hcp Co above bcc.", "The list of phases keeps few compounds that are far from stable, so others may well be bound, and the lowest mixture would then be lower."], "caution": "Some of these results are doubtful; see the notes after them.", "values": {"formation_energy_eV_per_atom": -0.387, "energy_above_hull_meV_per_atom": 11, "cohesive_energy_eV_per_atom": 4.0, "band_gap_eV": 0.3, "gap_is_direct": false, "least_direct_gap_eV": 0.51, "density_g_per_cm3": 8.85, "volume_Å3_per_atom": 22.27, "magnetic_order": "none", "formation_energy_with_spin_orbit_eV_per_atom": -0.375, "band_gap_with_spin_orbit_eV": 0.28, "least_direct_gap_with_spin_orbit_eV": 0.5, "dimensions_of_bonding": 3, "is_polar": false, "nearest_neighbours_Å": {"Ru–Te": 2.67}, "neighbours": {"Ru": "6 Te at 2.67 Å [RuTe₆ octahedron, angles 85 to 95°]", "Te": "3 Ru at 2.67 Å and 1 Te at 2.82 Å"}, "lowest_mixture_of_other_formulas": [{"formula": "Te", "share_of_atoms": 0.667}, {"formula": "Ru", "share_of_atoms": 0.333}], "energy_above_that_mixture_meV_per_atom": -387}, "measured": ["Measured at an unlisted temperature: a = 6.391 Å (Lutz et al., Zeitschrift für anorganische und allgemeine Chemie, 1987; COD 9012341). The relaxed volume is 2.4% larger. In the measured cell, the relaxed fractional coordinates put every atom within 0.01 Å of its measured place.", "The measured band gap is 0.39 eV, an indirect gap, corrected for the Burstein–Moss shift, at an unstated temperature, by optical absorption, on a single crystal, taken here to be of the form with space group Pa-3 (Huang et al., Journal of Crystal Growth, 1994).", "The measured heat capacity is 24.14 J/(K·mol of atoms), at 298 K, by adiabatic calorimetry (Polotnyanko et al., 2023).", "The measured standard entropy is 31.65 J/(K·mol of atoms), at 298 K, by adiabatic calorimetry (Polotnyanko et al., 2023).", "A measured gap includes the effects of vibrations and of spin–orbit coupling, which usually narrow it, and an optical one is lower again by the exciton's binding. Where the gap is indirect, a value that isn't said to be direct or indirect may be the lowest direct gap.", "Measured: density 9.066 g/cm³ (pyrite).", "Measured: formation enthalpy -179 kJ/mol (pyrite type, 298 K).", "Measured: formation enthalpy -0.618 eV/atom (pyrite type, 298 K).", "Measured: formation enthalpy -121.1 kJ/mol, or -0.4184 eV/atom (powder, 298.15 K, Knudsen effusion mass spectrometry at 860-1030 K).", "Measured: volume 21.75 Å³/atom (diffraction)."], "structure": {"cell": {"a": 6.442}, "sites": [["Ru", "4a", 0, 0, 0], ["Te", "8c", 0.3734, 0.3734, 0.3734]], "relaxed_in": "r²SCAN", "before_relaxation": {"source": "a measured one from the Crystallography Open Database", "space_group": "Pa-3", "cell": {"a": 6.391}, "sites": [["Ru", "4a", 0, 0, 0], ["Te", "8c", 0.3731, 0.3731, 0.3731]]}}, "notes_on_the_results": {"notes": ["With a gap as narrow as this crystal's, r²SCAN can put the wrong valley lowest, as it does in Ge.", "Through its 6 Te, Ru shares corners with 12 Ru (Ru–Te–Ru 117°).", "The crystal lies 11 meV per atom above another structure of this formula, a measured one (COD 1528256) in space group Pnnm. That structure has a formation energy of −0.398 eV per atom and 23.1 Å³ per atom, and is listed with 6 atoms in its primitive cell. On its own mesh of k-points, that structure's gap is 0.6 eV in r²SCAN (a full calculation, which looks between those k-points, may find it up to 1 eV narrower, or closed).", "The relaxed crystal is itself among the listed phases, one from the Materials Project, and the Materials Project or the COD lists a sample in its space group.", "No moments survive from a start with parallel spins.", "The band gap is indirect, from a point near k = (0.39, 0, 0.35) to Γ. The least direct gap lies at Γ. Here k is in the reciprocal axes of the conventional cell.", "In r²SCAN, a gap as narrow as this crystal's is often half the real one, or less."]}, "run_times": {"relaxation_and_ground_state": ["Our DFT code, r²SCAN single point, 5 runs (12 atoms): from 5 s (54 k-points, light settings) to 9 s (32 k-points, spin-polarised) on 4 vCPUs (AMD EPYC), summing to 36 s.", "Our DFT code, r²SCAN relaxation (12 atoms, 5×5×5 k-mesh, 4 steps): 11 s on 4 vCPUs (AMD EPYC).", "Our DFT code, r²SCAN single point with band energies, 3 runs (12 atoms, 5×5×5 k-mesh): from 9 s (bands at 10 k-points) to 13 s (bands at 36 k-points) on 4 vCPUs (AMD EPYC), summing to 33 s.", "Our DFT code, r²SCAN+SOC single point with band energies, 2 runs (12 atoms, 54 k-points, bands at 10 k-points): 11 to 13 s each on 16 vCPUs (AMD EPYC).", "Together these used 12 vCPU-minutes."]}}